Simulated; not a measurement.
{"formula": "SrP2", "space_group": "P2_1/c", "property": "relaxed structure and formation energy", "method": {"name": "r²SCAN", "program": "dft", "known_error": "On compounds other than oxides and halides in our tests, it missed measured formation enthalpies by 0.06 eV per atom and volumes by 1.6% on average. Its competing phases and elements may have used any of our builds. Put on one zero, their energies agreed within 0.13 meV per atom in nine of ten, but about one magnetic run in fifty ended in another state."}, "notes": ["A learned potential took the relaxation's first steps, and DFT finished it. No distortion of lower symmetry was looked for, except any that an order of spins or orbitals brings, so the crystal may be unstable against one.", "The hull is built from a list of measured and predicted phases of these elements, in the same method. Most of those were relaxed by a learned potential and then loosely by DFT, which in a few left the potential's cell as it was.", "A label such as Sr1 counts that element's sites, in the structure's order.", "The formation energy is relative to fcc Sr (ferromagnetic in r²SCAN, unlike the real metal; the moments lower that metal by about 8 meV per Sr atom) and black P (measured enthalpies usually start from red P or else from white P, which lies higher)."], "values": {"formation_energy_eV_per_atom": -0.955, "energy_above_hull_meV_per_atom": 0, "cohesive_energy_eV_per_atom": 3.81, "band_gap_eV": 1.05, "gap_is_direct": false, "least_direct_gap_eV": 1.28, "density_g_per_cm3": 3.38, "volume_Å3_per_atom": 24.52, "magnetic_order": "none", "dimensions_of_bonding": 3, "is_polar": false, "nearest_neighbours_Å": {"P–P": 2.2, "Sr–P": 3.05}, "neighbours": {"Sr1": "6 P (2 at 3.05, 2 at 3.06 and 2 at 3.09 Å) [SrP₆ octahedron, angles 83 to 97°]", "Sr2": "9 P at 3.15 to 3.42 Å [2 more P at 3.74 to 3.85 Å]", "P1": "2 P at 2.20 and 2.21 Å (112° apart) and 4 Sr (1 at 3.06, 1 at 3.15 and 2 at 3.17 Å)", "P2": "2 P at 2.21 and 2.24 Å (111° apart) and 4 Sr at 3.05 to 3.42 Å", "P3": "2 P at 2.20 and 2.24 Å (108° apart) and 4 Sr at 3.09 to 3.34 Å"}, "lowest_mixture_of_other_formulas": [{"formula": "SrP3", "space_group": "C2/m", "share_of_atoms": 0.533, "formation_energy_eV_per_atom": -0.784, "structure_is_from": "the Materials Project"}, {"formula": "Sr3P4", "space_group": "Fdd2", "share_of_atoms": 0.467, "formation_energy_eV_per_atom": -1.147, "structure_is_from": "the Materials Project"}], "energy_above_that_mixture_meV_per_atom": -1}, "measured": ["Measured: band gap 1.3 eV (UV-vis spectroscopy).", "Measured: smallest direct gap 1.5 eV (UV-vis spectroscopy)."], "structure": {"cell": {"a": 6.152, "b": 11.947, "c": 7.499, "beta": 126.8}, "sites": [["Sr", "2a", 0, 0, 0], ["Sr", "4e", 0.2907, 0.1667, 0.6869], ["P", "4e", 0.1609, 0.6932, 0.3326], ["P", "4e", 0.2912, 0.6319, 0.9345], ["P", "4e", 0.4309, 0.6017, 0.2831]], "relaxed_in": "r²SCAN", "before_relaxation": {"source": "a calculated one from the Materials Project", "space_group": "P2_1/c", "cell": {"a": 6.154, "b": 11.944, "c": 7.489, "beta": 126.74}, "sites": [["Sr", "2a", 0, 0, 0], ["Sr", "4e", 0.2887, 0.1662, 0.6851], ["P", "4e", 0.1635, 0.6934, 0.3346], ["P", "4e", 0.2931, 0.6319, 0.9362], ["P", "4e", 0.4311, 0.602, 0.2839]]}}, "notes_on_the_results": {"notes": ["Through its 6 P, Sr1 shares faces with 2 Sr, edges with 4 Sr, and corners with 4 Sr (Sr–P–Sr 100 to 157°). Through its 9 P, Sr2 shares faces with 3 Sr, edges with 5 Sr, and corners with 8 Sr.", "Learned potentials relaxed some other structures of this formula and put them higher, and DFT didn't calculate them. The nearest is in space group P2_1/m, and is estimated to lie about 85 meV per atom higher.", "The relaxed crystal is itself among the listed phases, one from the Materials Project, and the Materials Project or the COD lists a sample in its space group.", "No moments survive from a start with parallel spins.", "The band gap is indirect, from a point near k = (0.31, 0, 0.15) to Γ. The least direct gap lies at a point near k = (0, 0.11, 0). Here k is in the reciprocal axes of the conventional cell.", "At its size, the gap in r²SCAN is typically 20 to 40% too narrow, by our tests, and can be under half the real one."]}, "run_times": {"relaxation_and_ground_state": ["r²SCAN single point (18 atoms, 18 k-points, spin-polarised): 15 s on 4 vCPUs (AMD EPYC).", "r²SCAN single point (18 atoms, 108 k-points): 8 s on 16 vCPUs (AMD EPYC).", "r²SCAN relaxation (18 atoms, 18 k-points, 6 steps): 7 s on 16 vCPUs (AMD EPYC).", "r²SCAN single point with band energies (18 atoms, 20 k-points, bands at 87 k-points): 12 s on 16 vCPUs (AMD EPYC).", "r²SCAN single point with band energies, 2 runs (18 atoms, 20 k-points): 15 s (bands at 11 k-points) and 19 s (bands at 20 k-points) on 4 vCPUs (AMD EPYC).", "Together these used 10 vCPU-minutes."]}}